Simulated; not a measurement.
{"formula": "BiScS3", "space_group": "P2_1/m", "property": "point defect", "of": {"defect": "N on S's site", "site": ["S", "2e", 0.5184, 0.25, 0.3557]}, "method": {"name": "HSE06 supercell at one k-point, with the atoms held where r²SCAN+rVV10 left them after a search in PBEsol, and corrected for its size", "program": "VASP 6.6.1, with our DFT code for the band gap and the permittivities, and pydefect 0.10.1 for the correction"}, "notes": ["Charges from +3 to −1 were calculated, in a supercell of 50 atoms whose images lie 10.0 Å apart. There, at one mean-value k-point, away from Γ, VASP relaxed 18 defect structures with PBEsol, and then, with r²SCAN+rVV10, the best at each charge that the defect held. A relaxation stops, often at its first step in the second functional, once it is predicted to gain under 4 meV more in the first or 8 meV in the second, and that gain is counted. One that runs out of steps may have up to 50 meV left. The size correction (after Kumagai and Oba) uses a static permittivity of 13 to 47 by axis. Of three sites it is on the one that is lowest at a charge of −1, by 0.26 and 0.52 eV in PBEsol. Its other charges were started only there, and on another site its levels may differ.", "Only the nearest neighbours are listed, so longer bonds may be left out.", "The remaining notes are on the crystal's structure and ground state.", "Without spin–orbit coupling, the gap in r²SCAN+rVV10 of a compound of Pb, Bi or Po can be far wider than the real one, as it is in PbTe and Bi₂Te₃.", "With spin–orbit coupling a gap in r²SCAN+rVV10 is usually too narrow, so it needn't be nearer the real one than the gap without."], "caution": "Some of these results are doubtful; see the notes after them.", "values": {"host_band_gap_eV": 1.81, "stable_charges": [2, 1, -1], "transition_levels": [{"charges": "+2/+1", "above_valence_band_eV": 0.01, "below_conduction_band_eV": 1.81}, {"charges": "+1/-1", "above_valence_band_eV": 0.46, "below_conduction_band_eV": 1.36}]}, "structure": {"cell": {"a": 6.365, "b": 3.831, "c": 10.6, "beta": 103.85}, "sites": [["Bi", "2e", 0.1316, 0.25, 0.1599], ["Sc", "2e", 0.2622, 0.25, 0.5174], ["S", "2e", 0.5184, 0.25, 0.3557], ["S", "2e", 0.7262, 0.25, 0.9698], ["S", "2e", 0.9536, 0.25, 0.6301]], "relaxed_in": "r²SCAN+rVV10", "starting_structure": "a calculated one from the Alexandria database"}, "ground_state": {"method": "r²SCAN+rVV10", "program": "our DFT code", "energy_above_hull_meV_per_atom": 50, "magnetic_order": "none"}, "notes_on_the_results": {"notes": ["VASP then ran HSE06 on three of the defect's structures and on the perfect cell, with the atoms held. Those are the states that were stable in r²SCAN or might become so, and the hybrid hasn't tested any other charge. The valence-band top is the perfect cell's highest level, moved by r²SCAN's step from its k-point to the true top, and the gap of 1.8 eV is HSE06's by our DFT code. These values leave out spin–orbit coupling, which narrows the ground state's gap by 0.29 eV.", "As the Fermi level rises through the gap, the defect's charge goes from +2 to +1, then −1. (+2/+1) lies 0.01 eV above the valence-band top and 1.81 eV below the conduction-band bottom. (+1/−1) lies 0.46 eV above the valence-band top and 1.36 eV below the conduction-band bottom. It takes more than one electron at once (negative U), and there the charge 0 lies 0.44 eV higher by a hydrogen-like estimate.", "Counting from the valence-band top, the study from r²SCAN+rVV10's energies, in the same gap, has (+1/−1) at 0.25 eV.", "At a charge of −1, it has 3 Sc at 2.10 to 2.19 Å and 1 Bi at 2.43 Å, where S had 3 Sc at 2.55 to 2.63 Å and 1 Bi at 2.82 Å, and lies 0.4 Å off the site. At a charge of +1, it has 1 S at 1.77 Å and 3 Sc at 2.14 to 2.28 Å, where S had 3 Sc at 2.55 to 2.63 Å and 1 Bi at 2.82 Å (of which 1 Bi is now 4.60 Å away), and lies 1.4 Å off the site. At a charge of +2, with one unpaired electron and 59% of the atoms' spin on one N, it has 1 S at 1.69 Å and 3 Sc at 2.18 to 2.70 Å, where S had 3 Sc at 2.55 to 2.63 Å and 1 Bi at 2.82 Å (of which 1 Bi is now 4.81 Å away), and lies 1.6 Å off the site.", "That near the valence-band top, and at so high a charge, (+2/+1) may not lie in the gap at all, given the error of the correction for the cell's size."], "on_the_method": {"known_error": "Only two deep acceptors' levels were checked, which were 0.06 and 0.13 eV deeper than measured."}}, "run_times": {"this_property": ["Our DFT code, r²SCAN single point, 2 runs (10 atoms): 9 s (36 k-points) and 20 s (150 k-points) on 4 vCPUs (AMD EPYC).", "Our DFT code, r²SCAN single point with band energies (10 atoms, 36 k-points, bands at 101 k-points): 8 s on 16 vCPUs (AMD EPYC).", "Our DFT code, r²SCAN single point with band energies, 2 runs (10 atoms, 36 k-points): 10 s (bands at 24 k-points) and 13 s (bands at 10 k-points) on 4 vCPUs (AMD EPYC).", "Our DFT code, HSE06 single point with band energies (10 atoms, 60 k-points, bands at 1 k-point): 2.0 min on 16 vCPUs (AMD EPYC).", "Our DFT code, r²SCAN single point with band energies (10 atoms, 80 k-points, bands at 4 k-points): 11 s on 4 vCPUs (AMD EPYC).", "Our DFT code, r²SCAN DFPT Γ-point phonons, permittivity and Born charges with their ground state (10 atoms, 60 k-points, further k-points of its own for the field's response): 32 s on 16 vCPUs (AMD EPYC).", "pydefect, finite-size charge corrections, 26 runs: 2 to 4 s each on 4 vCPUs (AMD EPYC), summing to 78 s.", "Its runs, timed or not, include those on the perfect crystal, and the semilocal search for the defect's structures."]}}